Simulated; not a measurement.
{"formula": "Ca2CuUS5", "space_group": "Cmc2_1", "property": "refractive index and optical absorption", "method": {"name": "r²SCAN by independent particles, moved to HSE06's gap, without excitons, local fields, phonons or spin–orbit coupling", "program": "dft", "known_error": "We have no test on magnets, and in our tests on 54 other crystals with direct gaps over 1.2 eV, it missed the refractive index measured below the gap by 3% on average."}, "notes": ["Spin–orbit coupling, which is left out, splits a partly filled f shell, and may change the gap and this spectrum markedly.", "The onsets share the error of HSE06's gap. We have no test on such magnets, and in our tests on four magnetic dioxides of actinides HSE06 missed the measured gap by 0.3 eV on average.", "The remaining notes are on the crystal's structure and ground state.", "A partly filled 5f shell has several states in r²SCAN, and a calculation can end in one that is up to 0.1 eV per atom above the lowest, with another gap and another ranking of the magnetic orders.", "The ground state's moments on uranium are the spins alone, without the orbital moments that spin–orbit coupling brings. The real moments on uranium, and their order, may be quite different, or they may vanish.", "r²SCAN puts the filled 5f levels of uranium too high and the empty ones too low, so the real gap may be much wider than r²SCAN's.", "With spin–orbit coupling a gap in r²SCAN is usually too narrow, so it needn't be nearer the real one than the gap without.", "r²SCAN can choose the wrong magnetic order, or give one to a crystal that really has none."], "caution": "Some of these results are doubtful; see the notes after them.", "values": {"refractive_index_at_long_wavelengths": 2.49, "electronic_permittivity": 6.2, "refractive_index_at_589_nm": 2.86, "refractive_index_at_589_nm_by_polarisation": {"along a": 2.88, "along b": 3.13, "along c": 2.56}, "birefringence_at_long_wavelengths": 0.262, "birefringence_at_589_nm": 0.572, "abbe_number": null, "onset_of_direct_absorption_at_1_per_μm_eV": 1.78, "onset_above_band_gap_eV": 0.23, "onset_of_direct_absorption_at_10_per_μm_eV": 2.59, "direct_absorption_at_589_nm_per_μm": 3.5, "efficiency_of_an_ideal_solar_cell_0.5_μm_thick_by_direct_absorption_percent": 22.3}, "structure": {"cell": {"a": 3.978, "b": 16.036, "c": 13.15}, "sites": [["Ca", "4a", 0, 0.0832, 0], ["Ca", "4a", 0, 0.0902, 0.2947], ["Cu", "4a", 0, 0.4184, 0.2464], ["U", "4a", 0, 0.214, 0.6344], ["S", "4a", 0, 0.0549, 0.6535], ["S", "4a", 0, 0.2728, 0.0016], ["S", "4a", 0, 0.2775, 0.2696], ["S", "4a", 0, 0.3758, 0.6451], ["S", "4a", 0, 0.4986, 0.3908]], "relaxed_in": "r²SCAN", "starting_structure": "a calculated one from the Alexandria database"}, "ground_state": {"method": "r²SCAN", "program": "dft", "energy_above_hull_meV_per_atom": 46, "magnetic_order": "antiferromagnetic"}, "notes_on_the_results": {"notes": ["Every transition is moved up by 0.95 eV, which makes the least direct gap 1.66 eV, as in HSE06. The band gap in HSE06 is 1.55 eV, and without phonons nothing is absorbed between the two.", "The transition across r²SCAN's least direct gap is forbidden or nearly so: its Kane energy 2|p|²/m is under 0.01 eV. No transition at that point up to 3.0 eV higher has a mean Kane energy of 1 eV.", "Some polarisation reaches 1 per μm at 1.75 eV, and at 2.02 eV all of them do, a spread of 0.28 eV. By axis, it is first reached at 2.02 eV along a, 1.75 eV along b and 1.86 eV along c.", "Up to 9 eV, the mean ε₂, smoothed by 0.1 eV, has peaks of 3.9 at 2.9 eV and 5.7 at 5.8 eV.", "Light of 589 nm lies above the direct gap, so the index there is the real part of a complex one, which we haven't tested and which can change fast with the wavelength. The mean index rises by 0.2256 from 656 to 486 nm, for an Abbe number of 8.2, which doesn't count, since the crystal absorbs at or near those wavelengths.", "Sunlight (AM1.5G) offers 27.1 mA/cm² above the band gap of 1.55 eV, of which a film 500 nm thick on a mirror, with no reflection at its front, absorbs 19.4 by direct transitions. With only the radiative loss of a perfect absorber with that gap, a film's efficiency would be 22.3%. That is as uncertain as the absorption near the edge.", "The shift exceeds the gap that it corrects, so the strength of the absorption near the edge is uncertain. Where that absorption is strong, the index is uncertain too, even at long wavelengths. In a magnet one shift for all transitions is crude, and those within an ion's own shell, which colour many such crystals, are missing. With uranium, spin–orbit coupling could lower the edge by anything from almost nothing to about 1.2 eV, and no value from this spectrum is corrected for that. If p, d or f levels of uranium form a band edge, spin–orbit coupling mixes them, which can brighten a weak or forbidden transition, though not one that parity forbids, and can shrink the spread between polarisations. r²SCAN misplaces the f levels of uranium, so the transitions from or to them are unreliable.", "The order of its spins splits polarisations that the given structure makes alike, so the spread of the onsets is unsure, and the birefringence may owe something to that order.", "The remaining notes are on the crystal's structure and ground state.", "The ground state's band edges weren't searched for again with spin–orbit coupling, so its gap with that may be too wide."]}, "run_times": {"this_property": ["HSE06 single point with band energies, 2 runs (36 atoms, 12 k-points, bands at 6 k-points, spin-polarised): 24 to 44 min each on 32 vCPUs (Intel Xeon).", "PBEsol+U single point, 2 runs (36 atoms, 4 k-points, spin-polarised): 72 to 86 s each on 4 vCPUs (Intel Xeon).", "PBEsol+U search for the lowest filling of the orbitals (36 atoms, 4 k-points, spin-polarised, light settings): 2.7 min on 4 vCPUs (Intel Xeon).", "r²SCAN single point with independent-particle optics, 2 runs (36 atoms, 72 k-points, spin-polarised): 9.7 min (1 k-point for the optics, 140 empty bands) and 2.0 h (243 empty bands, k·p interpolation between the k-points) on 16 vCPUs (Intel Xeon).", "Together these used 70 vCPU-hours."]}}